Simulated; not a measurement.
{"formula": "SrMg2ZnIn4", "space_group": "R-3m", "property": "orbital make-up of the electronic states", "method": {"name": "r²SCAN, with Löwdin's projections of the states", "program": "our DFT code", "known_error": "In our tests on 61 crystals, our DFT code and VASP agreed within 0.05 eV on a centre and 1 point on a share nine times in ten, but another choice of orbitals often changes a share by 10 to 60% of itself, and typically moves a centre by 0.1 eV, or by 0.3 for an early metal's d and 0.7 for a metal's p."}, "notes": ["Our DFT code projects the states on free atoms' orbitals, made orthogonal by Löwdin's method, and our own script averages over energy, so counts and shares are approximate.", "A shell's centre is the mean energy of the middle 80% of its filled states, over all its element's atoms, and its marks are the means around their 10% and 90% points. Its count includes its share of the bonds, so a formally empty shell has one too.", "In our tests against measurement (in arXiv:1505.05245 and arXiv:2007.11150), r²SCAN put the d states of Zn and Cd 1.6 to 3.2 eV too high.", "Energies are from the Fermi level, and states are counted down to −17 eV. A shell may have gaps between its marks, so its centre is a mean and needn't be a level. Weight in a distant band can pull a mark far out, and the centre too.", "Densities of states are of both spins, and are converged to about 5%, except beside narrow peaks and in dips. Those at the Fermi level are averaged over about 0.1 eV, so beside a steep edge they take in its tail.", "The rest of the states lies in shells that aren't named, such as most elements' outer s, or in no orbital, as between the atoms. Most metals' empty p shells aren't projected on, so their neighbours' counts and shares take in part of that weight.", "The empty d shell of Sr is projected on for the shares, and not for the counts.", "The d shell of Sr is wide enough to take in part of the neighbours' states, so its weight at the Fermi level can be too high.", "These states are calculated without spin–orbit coupling, which would split In 5p."], "values": {"filled_shells": {"Zn 3d": {"electrons_per_atom": 10.0, "centre_eV": -7.58, "lower_mark_eV": -7.7, "upper_mark_eV": -7.4}, "In 5s": {"electrons_per_atom": 1.5, "centre_eV": -5.17, "lower_mark_eV": -8.1, "upper_mark_eV": -1.4}, "In 5p": {"electrons_per_atom": 2.7, "centre_eV": -2.58, "lower_mark_eV": -6.6, "upper_mark_eV": -0.5}}, "states_at_the_fermi_level_per_eV_per_atom": 0.31, "mean_states_per_eV_per_atom_in_ranges_from_the_fermi_level": {"−1.5 to 0 eV": 0.44, "−0.3 to 0 eV": 0.32, "0 to 0.3 eV": 0.29, "0 to 1.5 eV": 0.4}, "shares_at_the_fermi_level_percent": {"In 5p": 57, "Sr 4d": 18, "In 5s": 10, "the rest": 14}, "states_at_the_fermi_level_per_eV_per_atom_of_its_element": {"Sr 4d": 0.45, "Zn 3d": 0.007, "In 5s": 0.065, "In 5p": 0.35}}, "structure": {"cell": {"a": 4.988, "c": 28.441}, "sites": [["Sr", "3a", 0, 0, 0], ["Mg", "6c", 0, 0, 0.2401], ["Zn", "3b", 0, 0, 0.5], ["In", "6c", 0, 0, 0.1301], ["In", "6c", 0, 0, 0.4012]], "relaxed_in": "r²SCAN", "starting_structure": "a calculated one from the Alexandria database"}, "ground_state": {"method": "r²SCAN", "program": "our DFT code", "energy_above_hull_meV_per_atom": 127, "magnetic_order": "none"}, "notes_on_the_results": {"notes": ["Within 1.5 eV of the Fermi level the density of states, per eV and atom and averaged over about 0.1 eV, is highest (0.60) at −0.90 eV. It stays above half of that from −2.33 to +0.03 eV, which reaches beyond those 1.5 eV. Within 1.5 eV of the Fermi level it is lowest (0.28) at +0.10 eV."]}, "run_times": {"this_property": ["Our DFT code, r²SCAN single point with density of states, 2 runs (8 atoms, 8×8×8 k-mesh, 15×15×15 k-mesh for the density of states): 57 to 88 s each on 16 vCPUs (Intel Xeon).", "Of these, the runs added for the analysis of the shells (methods run: r²SCAN) used 23 vCPU-minutes.", "Of these, the runs added for the analysis of the Fermi level (methods run: r²SCAN) used 15 vCPU-minutes.", "A calculation may also rest on runs that weren't added for it."]}}